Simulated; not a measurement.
{"formula": "YGa3(BO3)4", "space_group": "R32", "property": "infrared spectrum", "method": {"name": "r²SCAN, from the harmonic vibrations at Γ and the Born charges", "program": "dft", "known_error": "In our tests of r²SCAN on 200 measured infrared and Raman lines of 41 crystals, half of the frequencies were within 1.6% and nine in ten within 7%, soft ones worst, but no intensity was compared with a measurement."}, "notes": ["By symmetry, the optical modes are 7A1, seen in Raman spectra alone; 12A2, seen in infrared spectra alone; and 19E, seen in both Raman and infrared spectra.", "Only a few kinds of bond are examined in naming a mode's motion, so it may also stretch others.", "The lines are at their harmonic, transverse frequencies. Stability away from Γ wasn't calculated. Intensities are areas, averaged over directions and for a mole of the formula as it's written. A relative one has the largest as 100, and is null where symmetry forbids the line. Brackets give the direction of the field that is absorbed. Only the main shares of the kinetic energy are given.", "The remaining notes are on the crystal's structure and ground state.", "The gap in r²SCAN is typically 20 to 30% too narrow, by our tests."], "structure": {"cell": {"a": 9.45, "c": 7.433}, "sites": [["Y", "3a", 0, 0, 0], ["Ga", "9d", 0.5511, 0, 0], ["B", "3b", 0, 0, 0.5], ["B", "9e", 0.4465, 0, 0.5], ["O", "9e", 0.5919, 0, 0.5], ["O", "9e", 0.8543, 0, 0.5], ["O", "18f", 0.0272, 0.2123, 0.1832]], "relaxed_in": "r²SCAN", "starting_structure": "a calculated one from the Materials Project"}, "values": {"infrared_active_lines": 31, "strongest_line_cm-1": 1247, "its_intensity_km_per_mol": 7105, "total_intensity_km_per_mol": 17400, "highest_polar_longitudinal_frequency_cm-1": 1442, "lines": [{"frequency_cm-1": 44, "symmetry": "A2 (∥ c)", "relative_intensity": 1, "raman_active": false, "kinetic_energy": "O 50%, Y 35%"}, {"frequency_cm-1": 104, "symmetry": "E (⊥ c)", "relative_intensity": 2, "raman_active": true, "kinetic_energy": "Y 55%, Ga 22%, O 22%"}, {"frequency_cm-1": 162, "symmetry": "A2 (∥ c)", "relative_intensity": 1, "raman_active": false, "kinetic_energy": "Ga 53%, O 44%"}, {"frequency_cm-1": 168, "symmetry": "E (⊥ c)", "relative_intensity": 0, "raman_active": true, "kinetic_energy": "Ga 58%, O 31%"}, {"frequency_cm-1": 186, "symmetry": "A1", "relative_intensity": null, "raman_active": true, "kinetic_energy": "Ga 70%, O 22%"}, {"frequency_cm-1": 211, "symmetry": "A2 (∥ c)", "relative_intensity": 0, "raman_active": false, "kinetic_energy": "O 40%, Y 34%, Ga 23%"}, {"frequency_cm-1": 211, "symmetry": "E (⊥ c)", "relative_intensity": 1, "raman_active": true, "kinetic_energy": "O 64%, Ga 27%"}, {"frequency_cm-1": 216, "symmetry": "A2 (∥ c)", "relative_intensity": 2, "raman_active": false, "kinetic_energy": "O 81%", "motion": "turns BO₃ groups"}, {"frequency_cm-1": 236, "symmetry": "E (⊥ c)", "relative_intensity": 0, "raman_active": true, "kinetic_energy": "Ga 49%, O 40%"}, {"frequency_cm-1": 261, "symmetry": "A2 (∥ c)", "relative_intensity": 5, "raman_active": false, "kinetic_energy": "O 61%, Ga 31%"}, {"frequency_cm-1": 271, "symmetry": "E (⊥ c)", "relative_intensity": 0, "raman_active": true, "kinetic_energy": "O 60%, Ga 33%"}, {"frequency_cm-1": 279, "symmetry": "E (⊥ c)", "relative_intensity": 20, "raman_active": true, "kinetic_energy": "O 75%, Ga 21%"}, {"frequency_cm-1": 305, "symmetry": "A2 (∥ c)", "relative_intensity": 5, "raman_active": false, "kinetic_energy": "O 69%", "motion": "shifts BO₃ groups"}, {"frequency_cm-1": 312, "symmetry": "A1", "relative_intensity": null, "raman_active": true, "kinetic_energy": "O 78%, Ga 20%"}, {"frequency_cm-1": 336, "symmetry": "E (⊥ c)", "relative_intensity": 10, "raman_active": true, "kinetic_energy": "O 84%"}, {"frequency_cm-1": 375, "symmetry": "E (⊥ c)", "relative_intensity": 0, "raman_active": true, "kinetic_energy": "O 82%", "motion": "turns BO₃ groups"}, {"frequency_cm-1": 405, "symmetry": "A2 (∥ c)", "relative_intensity": 2, "raman_active": false, "kinetic_energy": "O 75%, B 16%", "motion": "turns BO₃ groups"}, {"frequency_cm-1": 406, "symmetry": "E (⊥ c)", "relative_intensity": 17, "raman_active": true, "kinetic_energy": "O 77%, Ga 15%", "motion": "stretches Ga–O"}, {"frequency_cm-1": 419, "symmetry": "E (⊥ c)", "relative_intensity": 0, "raman_active": true, "kinetic_energy": "O 68%, B 21%", "motion": "stretches Ga–O"}, {"frequency_cm-1": 438, "symmetry": "A2 (∥ c)", "relative_intensity": 0, "raman_active": false, "kinetic_energy": "O 70%, B 22%", "motion": "shifts BO₃ groups"}, {"frequency_cm-1": 469, "symmetry": "E (⊥ c)", "relative_intensity": 0, "raman_active": true, "kinetic_energy": "O 81%", "motion": "stretches Ga–O"}, {"frequency_cm-1": 494, "symmetry": "A1", "relative_intensity": null, "raman_active": true, "kinetic_energy": "O 81%", "motion": "stretches Ga–O"}, {"frequency_cm-1": 596, "symmetry": "E (⊥ c)", "relative_intensity": 0, "raman_active": true, "kinetic_energy": "O 90%", "motion": "bends BO₃ groups"}, {"frequency_cm-1": 647, "symmetry": "A2 (∥ c)", "relative_intensity": 0, "raman_active": false, "kinetic_energy": "O 89%", "motion": "bends BO₃ groups"}, {"frequency_cm-1": 651, "symmetry": "A1", "relative_intensity": null, "raman_active": true, "kinetic_energy": "O 94%", "motion": "bends BO₃ groups"}, {"frequency_cm-1": 654, "symmetry": "E (⊥ c)", "relative_intensity": 0, "raman_active": true, "kinetic_energy": "O 85%", "motion": "bends BO₃ groups"}, {"frequency_cm-1": 685, "symmetry": "A2 (∥ c)", "relative_intensity": 17, "raman_active": false, "kinetic_energy": "B 73%, O 27%", "motion": "bends BO₃ groups"}, {"frequency_cm-1": 688, "symmetry": "E (⊥ c)", "relative_intensity": 2, "raman_active": true, "kinetic_energy": "O 81%, B 19%", "motion": "bends BO₃ groups"}, {"frequency_cm-1": 743, "symmetry": "E (⊥ c)", "relative_intensity": 2, "raman_active": true, "kinetic_energy": "B 57%, O 43%", "motion": "bends BO₃ groups"}, {"frequency_cm-1": 755, "symmetry": "A2 (∥ c)", "relative_intensity": 3, "raman_active": false, "kinetic_energy": "B 68%, O 32%", "motion": "bends BO₃ groups"}, {"frequency_cm-1": 967, "symmetry": "A1", "relative_intensity": null, "raman_active": true, "kinetic_energy": "O 100%", "motion": "stretches B–O symmetrically"}, {"frequency_cm-1": 980, "symmetry": "E (⊥ c)", "relative_intensity": 0, "raman_active": true, "kinetic_energy": "O 99%", "motion": "stretches B–O symmetrically"}, {"frequency_cm-1": 1005, "symmetry": "A1", "relative_intensity": null, "raman_active": true, "kinetic_energy": "O 97%", "motion": "stretches B–O symmetrically"}, {"frequency_cm-1": 1247, "symmetry": "E (⊥ c)", "relative_intensity": 100, "raman_active": true, "kinetic_energy": "B 75%, O 25%", "motion": "stretches B–O antisymmetrically"}, {"frequency_cm-1": 1277, "symmetry": "E (⊥ c)", "relative_intensity": 7, "raman_active": true, "kinetic_energy": "B 70%, O 30%", "motion": "stretches B–O antisymmetrically"}, {"frequency_cm-1": 1287, "symmetry": "A1", "relative_intensity": null, "raman_active": true, "kinetic_energy": "B 71%, O 28%", "motion": "stretches B–O antisymmetrically"}, {"frequency_cm-1": 1302, "symmetry": "A2 (∥ c)", "relative_intensity": 0, "raman_active": false, "kinetic_energy": "B 73%, O 27%", "motion": "stretches B–O antisymmetrically"}, {"frequency_cm-1": 1325, "symmetry": "E (⊥ c)", "relative_intensity": 42, "raman_active": true, "kinetic_energy": "B 72%, O 28%", "motion": "stretches B–O antisymmetrically"}]}, "ground_state": {"method": "r²SCAN", "program": "dft", "energy_above_hull_meV_per_atom": 5, "magnetic_order": "none"}, "notes_on_the_results": {"notes": ["The Born charges, as means over directions and each element's atoms, are 3.82 for Y, 3.42 for Ga, 2.27 for B and −1.93 for O. A line's dipole needn't follow from the mean Born charges, since their principal values run from 0.87 to 3.06 for B and from −2.82 to −1.17 for O."]}, "run_times": {"this_property": ["r²SCAN DFPT Γ-point phonons, permittivity and Born charges with their ground state (20 atoms, 54 k-points, further k-points of its own for the field's response): 78 s on 4 vCPUs (AMD EPYC 9R45)."]}}